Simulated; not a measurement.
{"formula": "Mn2Os(CN)6", "space_group": "P-31m", "property": "phonon spectrum", "method": {"name": "harmonic phonons by finite displacements in r²SCAN", "program": "The DFT code for the forces and phonopy 4.13 for the interpolation, with our own scripts for the force constants and sums", "known_error": "In our tests of r²SCAN on magnetic insulators, mostly with a U, the highest optical frequency at Γ, without any longitudinal shift, was typically 1% from the measured one and at worst 35% (17 crystals), and the entropy, which lacks the spins' part, up to 22% too low (4)."}, "notes": ["The force constants are from frozen waves at 4 distinct wavevectors, on a superlattice that is at least 12 Å across.", "The LO–TO splitting is from Born charges and ε∞ found by perturbation theory with PBEsol+U, on the crystal as relaxed in PBEsol+U, with a U of 3.9 eV on Mn, so the longitudinal modes and the highest frequency are less sure than the rest.", "The sums over the modes are given whether or not the crystal survives to each temperature, and leave out anharmonicity, thermal expansion and the spins' part.", "An instability between the calculated wavevectors could be missed, as could a weak one to a uniform strain.", "The Debye temperature is that of a Debye spectrum with the same mean frequency, and can lie far from the usual one, which rests on the sound waves.", "The dispersion's lines are in the reciprocal axes of the conventional cell, and run from Γ up to the wave that doubles the primitive cell. A point with * is interpolated, which is least sure for the lowest branches, and can make a real mode imaginary. At ζ = 0 the longitudinal modes have their shift for that direction.", "The values leave out spin–orbit coupling.", "The remaining notes are on the crystal's structure and ground state.", "r²SCAN can choose the wrong magnetic order, or give one to a crystal that really has none."], "caution": "The crystal's structure or ground state is in some doubt; see the notes after the results.", "structure": {"cell": {"a": 6.053, "c": 6.707}, "sites": [["Mn", "2c", "1/3", "2/3", 0], ["Os", "1b", 0, 0, 0.5], ["C", "6k", 0.2582, 0, 0.313], ["N", "6k", 0.3916, 0, 0.1856]], "relaxed_in": "r²SCAN", "starting_structure": "a calculated one from the Open Quantum Materials Database"}, "values": {"has_imaginary_modes": false, "highest_frequency_cm-1": 2152, "optical_frequencies_at_gamma_cm-1": [113, 113, 121, 121, 123, 140, 181, 181, 188, 188, 201, 202, 202, 209, 245, 253, 253, 323, 370, 370, 389, 434, 434, 450, 481, 498, 498, 528, 528, 542, 550, 550, 572, 579, 588, 588, 2031, 2031, 2038, 2063, 2063, 2150], "frequencies_at_zone_boundary_cm-1": {"L": [56, 70, 81, 87, 107, 120, 124, 154, 166, 166, 168, 179, 188, 193, 200, 211, 213, 251, 259, 265, 317, 373, 375, 386, 438, 439, 473, 478, 498, 502, 528, 529, 530, 537, 548, 566, 582, 590, 596, 2029, 2037, 2050, 2063, 2087, 2151], "M": [66, 81, 85, 96, 109, 128, 128, 145, 166, 174, 175, 180, 187, 195, 200, 203, 214, 235, 259, 278, 309, 379, 380, 383, 439, 468, 475, 482, 496, 503, 520, 528, 529, 531, 538, 562, 579, 590, 601, 2028, 2039, 2062, 2067, 2068, 2150], "A": [68, 68, 74, 74, 118, 119, 128, 162, 162, 168, 168, 183, 183, 197, 197, 200, 256, 256, 259, 270, 272, 375, 375, 416, 470, 470, 475, 477, 493, 493, 521, 521, 528, 528, 540, 550, 584, 587, 587, 2037, 2037, 2057, 2057, 2099, 2149]}, "dispersion_cm-1": {"(ζ, 0, 0)": {"ζ = 0": [0, 0, 0, 113, 121, 121, 123, 123, 140, 181, 181, 188, 199, 201, 202, 202, 209, 245, 253, 284, 323, 370, 370, 389, 434, 434, 450, 481, 498, 498, 528, 530, 542, 550, 550, 572, 579, 588, 603, 2031, 2038, 2063, 2063, 2074, 2150], "ζ = 1/4*": [38, 63, 67, 103, 122, 122, 127, 130, 142, 175, 182, 188, 192, 198, 199, 209, 210, 229, 264, 282, 316, 375, 376, 385, 438, 444, 461, 483, 497, 501, 527, 529, 536, 540, 547, 566, 579, 589, 602, 2032, 2036, 2063, 2064, 2071, 2150], "ζ = 1/2": [66, 81, 85, 96, 109, 128, 128, 145, 166, 174, 175, 180, 187, 195, 200, 203, 214, 235, 259, 278, 309, 379, 380, 383, 439, 468, 475, 482, 496, 503, 520, 528, 529, 531, 538, 562, 579, 590, 601, 2028, 2039, 2062, 2067, 2068, 2150]}, "(ζ, ζ, 0)": {"ζ = 0": [0, 0, 0, 113, 121, 121, 123, 123, 140, 181, 181, 188, 199, 201, 202, 202, 209, 245, 253, 284, 323, 370, 370, 389, 434, 434, 450, 481, 498, 498, 528, 530, 542, 550, 550, 572, 579, 588, 603, 2031, 2038, 2063, 2063, 2074, 2150], "ζ = 1/3*": [80, 80, 88, 104, 104, 104, 149, 149, 161, 166, 170, 170, 198, 199, 199, 221, 222, 236, 236, 292, 292, 381, 382, 382, 455, 462, 462, 483, 500, 500, 528, 528, 533, 533, 537, 546, 580, 596, 596, 2029, 2048, 2048, 2069, 2069, 2149], "ζ = 1/2": [66, 81, 85, 96, 109, 128, 128, 145, 166, 174, 175, 180, 187, 195, 200, 203, 214, 235, 259, 278, 309, 379, 380, 383, 439, 468, 475, 482, 496, 503, 520, 528, 529, 531, 538, 562, 579, 590, 601, 2028, 2039, 2062, 2067, 2068, 2150]}, "(0, 0, ζ)": {"ζ = 0": [0, 0, 0, 113, 113, 121, 121, 123, 150, 181, 181, 188, 188, 201, 202, 202, 245, 253, 253, 260, 323, 370, 370, 389, 434, 434, 453, 481, 498, 498, 528, 528, 542, 550, 550, 572, 583, 588, 588, 2031, 2031, 2063, 2063, 2100, 2150], "ζ = 1/4*": [43, 43, 70, 90, 90, 126, 143, 147, 147, 177, 177, 185, 185, 199, 199, 200, 251, 254, 254, 260, 302, 372, 372, 404, 448, 448, 461, 481, 498, 498, 527, 527, 538, 538, 541, 562, 584, 588, 588, 2034, 2034, 2061, 2061, 2099, 2150], "ζ = 1/2": [68, 68, 74, 74, 118, 119, 128, 162, 162, 168, 168, 183, 183, 197, 197, 200, 256, 256, 259, 270, 272, 375, 375, 416, 470, 470, 475, 477, 493, 493, 521, 521, 528, 528, 540, 550, 584, 587, 587, 2037, 2037, 2057, 2057, 2099, 2149]}}, "density_of_states": {"bin_width_cm-1": 200, "percent_of_modes": [32, 21, 33, 0, 0, 0, 0, 0, 0, 0, 13]}, "mean_frequency_cm-1": 555, "mean_frequency_by_element_cm-1": {"Mn": 160, "Os": 169, "C": 749, "N": 557}, "debye_temperature_of_the_mean_frequency_K": 1065, "widest_gap_cm-1": 1422, "branch_groups": [{"branches": 21, "range_cm-1": [0, 323], "kinetic_energy_percent": {"N": 46, "Mn": 28, "C": 14, "Os": 12}}, {"branches": 3, "range_cm-1": [370, 416], "kinetic_energy_percent": {"C": 58, "N": 42}}, {"branches": 4, "range_cm-1": [434, 483], "kinetic_energy_percent": {"C": 49, "N": 43}}, {"branches": 2, "range_cm-1": [493, 503], "kinetic_energy_percent": {"C": 75, "N": 24}}, {"branches": 6, "range_cm-1": [520, 572], "kinetic_energy_percent": {"C": 68, "N": 31}}, {"branches": 3, "range_cm-1": [579, 603], "kinetic_energy_percent": {"C": 80, "N": 13}}, {"branches": 5, "range_cm-1": [2025, 2100], "kinetic_energy_percent": {"C": 56, "N": 44}}, {"branches": 1, "range_cm-1": [2148, 2152], "kinetic_energy_percent": {"C": 59, "N": 41}}], "zero_point_energy_meV_per_atom": 103.2, "vibrational_free_energy_meV_per_atom": {"50 K": 103, "100 K": 101, "200 K": 92, "298 K": 76, "600 K": -6, "1000 K": -164}, "vibrational_entropy_J_per_K_mol_atoms": {"50 K": 1.5, "100 K": 5.1, "200 K": 12.6, "298 K": 18.8, "600 K": 32.3, "1000 K": 43.4}, "isochoric_heat_capacity_J_per_K_mol_atoms": {"50 K": 3.1, "100 K": 7.7, "200 K": 14.0, "298 K": 17.2, "600 K": 20.9, "1000 K": 22.8}, "isochoric_specific_heat_at_298_K_J_per_g_K": 0.566, "mean_on_site_force_constant_N_per_m": {"Mn": 97, "Os": 632, "C": 696, "N": 592}, "rms_displacement_along_one_axis_at_298_K_Å": {"Mn": 0.097, "Os": 0.079, "C": 0.097, "N": 0.118}, "rms_displacement_along_one_axis_at_0_K_Å": {"Mn": 0.048, "Os": 0.031, "C": 0.06, "N": 0.069}, "rms_displacement_by_axis_at_298_K_Å": {"Mn": {"c": 0.099, "perpendicular to c": 0.096}, "Os": {"c": 0.069, "perpendicular to c": 0.083}, "C": {"c": 0.091, "perpendicular to c": 0.1}, "N": {"c": 0.112, "perpendicular to c": 0.121}}}, "ground_state": {"method": "r²SCAN", "program": "dft", "energy_above_hull_meV_per_atom": 130, "magnetic_order": "antiferromagnetic"}, "notes_on_the_results": {"notes": ["The optical frequencies at Γ are without the shift of the longitudinal modes, which takes none above the highest.", "The zone's boundary is listed only where a wave doubles the cell. The softest mode there has 59% of its kinetic energy on Os, 18% on Mn and 13% on C. Os moves furthest.", "The forces are those of its calculated antiferromagnetic order at 0 K.", "The remaining notes are on the crystal's structure and ground state.", "Without a U, the gap in r²SCAN of a compound with moments on an open d shell can be several times too narrow."]}, "run_times": {"this_property": ["r²SCAN single point, 45 runs (spin-polarised): from 13 s (30 atoms, 48 k-points) to 2.7 min (60 atoms, 24 k-points) on 16 vCPUs, summing to 47 min.", "PBEsol+U single point (30 atoms, 32 k-points, spin-polarised): 21 s on 4 vCPUs (Intel Xeon).", "PBEsol+U single point (30 atoms, 108 k-points, spin-polarised): 13 s on 16 vCPUs (Intel Xeon).", "PBEsol+U relaxation (30 atoms, 32 k-points, spin-polarised, 5 steps): 24 s on 16 vCPUs (Intel Xeon).", "PBEsol+U single point with band energies, 2 runs (30 atoms, 108 k-points, spin-polarised): 24 s (bands at 22 k-points) and 46 s (bands at 38 k-points) on 16 vCPUs (Intel Xeon).", "PBEsol+U DFPT permittivity and Born charges with their ground state (30 atoms, 32 k-points, further k-points of its own for the field's response, spin-polarised): 1.7 min on 16 vCPUs (Intel Xeon).", "phonopy, phonon spectrum and thermal properties from given force constants (15 atoms): 4 s on 4 vCPUs (AMD EPYC).", "phonopy, phonon density of states from given force constants (15 atoms): 2 s on 4 vCPUs (AMD EPYC).", "phonopy, phonon dispersion from given force constants (15 atoms): 2 s on 4 vCPUs (AMD EPYC).", "Together these used 14 vCPU-hours."]}}